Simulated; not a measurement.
{"formula": "Li3PdSc3O8", "space_group": "R-3m", "property": "Bader charges", "method": {"name": "r²SCAN, with Bader's analysis of the density", "program": "our DFT code", "known_error": "In our tests on over 100 crystals, our DFT code's and VASP's mean charges of an element differed by 0.01 e in the median, and by about 0.3 e at most, in perchlorates, where our DFT code's match a calculation with all the electrons."}, "notes": ["Sites are numbered by element in the order of the structure's list, and are given only where an element's atoms differ by 0.05 e or more.", "A Bader charge is not an oxidation state: in a salt it's usually smaller, and in an alloy it also counts how the atoms share the space.", "Our own script averages the atoms' charges, and gives any maximum of the density on a bond between two like atoms of a non-metal or metalloid to those atoms.", "The remaining notes are on the crystal's structure and ground state.", "In our tests on compounds of Rh, Ir, Pd, Pt or Au with oxygen or a halogen, the gap in r²SCAN was typically 30 to 50% narrower than HSE06's, which may itself be too wide."], "structure": {"cell": {"a": 6.159, "c": 14.571}, "sites": [["Li", "9d", 0.5, 0, 0.5], ["Pd", "3a", 0, 0, 0], ["Sc", "9e", 0.5, 0, 0], ["O", "6c", 0, 0, 0.2584], ["O", "18h", 0.159, 0.841, 0.0757]], "relaxed_in": "r²SCAN", "starting_structure": "a calculated one from the Alexandria database"}, "values": {"mean_charges_e": {"Li": 0.91, "Pd": 1.38, "Sc": 2.06, "O": -1.28}, "charges_of_unlike_sites_e": {"O1": -1.45, "O2": -1.23}, "mean_basin_volumes_Å3": {"Li": 3.2, "Pd": 10.9, "Sc": 8.3, "O": 14.3}}, "ground_state": {"method": "r²SCAN", "program": "our DFT code", "energy_above_hull_meV_per_atom": 59, "magnetic_order": "none"}, "run_times": {"this_property": ["Our DFT code, r²SCAN single point with Bader charges (15 atoms, 6×6×6 k-mesh): 14 s on 4 vCPUs (Intel Xeon)."]}}